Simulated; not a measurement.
{"formula": "SrS", "space_group": "Fm-3m", "property": "point defect", "of": {"defect": "Na on Sr's site"}, "method": {"name": "r²SCAN+rVV10 supercell at one k-point, searched from several starting structures in PBEsol, corrected for its size, and set against HSE06's band edges", "program": "VASP 6.6.1, with our DFT code for the band edges and the permittivity, and pydefect 0.10.1 for the correction", "known_error": "Twenty-four acceptors' levels were 0.26 eV from measured ones on average, and mostly too deep, and localised holes were up to 0.8 eV too deep; formation energies were 0.5 eV off for Schottky and Frenkel pairs, nearly all in halides, and a like calculation of neutral oxygen vacancies was 0.8 eV off."}, "notes": ["Charges from +1 to −1 were calculated, in a supercell of 54 atoms whose images lie 12.8 Å apart. There, at one mean-value k-point, away from Γ, VASP relaxed ten defect structures with PBEsol, and then, with r²SCAN+rVV10, the best at each charge that the defect held. A relaxation stops, often at its first step in the second functional, once it is predicted to gain under 4 meV more in the first or 8 meV in the second, and that gain is counted. One that runs out of steps may have up to 50 meV left. The size correction (after Kumagai and Oba) uses a static permittivity of 10.2.", "The remaining notes are on the crystal's structure and ground state.", "The gap in r²SCAN+rVV10 is typically 20 to 30% too narrow, by our tests."], "caution": "Some of these results are doubtful; see the notes after them.", "values": {"host_band_gap_eV": 3.45, "stable_charges": [0, -1], "further_charges_may_be_stable": true, "transition_levels": [{"charges": "0/-1", "above_valence_band_eV": 0.51, "below_conduction_band_eV": 2.94, "kind": "hole localised at the defect"}], "formation_energy_with_fermi_level_at_valence_band_top_eV": {"+1": 1.41, "0": 1.17, "-1": 1.69}, "formation_energy_with_fermi_level_in_mid_gap_eV": -0.04, "growth_for_these_energies": {"favours_the_defect": "most", "chemical_potentials_from_elements_at_0_K_eV": {"Na": -1.79, "Sr": -4.75}, "in_equilibrium_with": ["solid Na₂S₂ from the Materials Project"]}, "unpaired_electrons": {"0": 1, "-1": 0}, "capture_of_a_carrier": {"charge_before": 0, "captures": "electron", "zero_phonon_line_eV": 2.94, "relaxation_energy_eV": 0.48, "mean_phonon_energy_meV": 24, "huang_rhys_factor": 19.8, "classical_barrier_to_nonradiative_capture_eV": 3.12, "emission_peak_if_radiative_eV": 2.45, "emission_width_at_300_K_eV": 0.39}}, "structure": {"cell": {"a": 6.016}, "sites": [["Sr", "4a", 0, 0, 0], ["S", "4b", 0.5, 0.5, 0.5]], "relaxed_in": "r²SCAN+rVV10", "starting_structure": "a measured one from the Crystallography Open Database"}, "ground_state": {"method": "r²SCAN+rVV10", "program": "our DFT code", "energy_above_hull_meV_per_atom": 0, "magnetic_order": "none"}, "notes_on_the_results": {"notes": ["Aligned by the mean electrostatic potential, HSE06's valence-band top lies 0.40 eV below r²SCAN+rVV10's, and its conduction-band bottom 0.22 eV above r²SCAN+rVV10's, whose gap is 2.82 eV with the supercell's settings. Unless it is said below, a deep level stays put while those edges move, so its depth changes by that edge's shift.", "At the level (0/−1) the hole is localised on a single S (one with 1 Na and 5 Sr neighbours). Its energy is taken from the orbital that it empties, in the distorted cell with that orbital filled, since r²SCAN would spread it out, and moves with the valence-band top from r²SCAN to HSE06. It isn't known whether the defect can turn positive, since no starting structure put a second hole into the first one's distortion.", "At a charge of −1, it has 6 S at 3.02 to 3.09 Å, where Sr had 6 S at 3.01 Å. At a charge of 0 the defect has the localised hole. 62% of its orbital is on one S, with 10% on another S nearby. The first S's 5 bonds to Sr, of 2.95 to 2.98 Å, lengthen by between 0.07 and 0.13 Å, and its bond to Na, of 3.02 Å, lengthens by 0.22 Å.", "At a charge of +1 it or the atoms near it can rearrange, but the best such structure that was found misses being stable by 0.23 eV where it comes nearest: it has 6 S at 2.72 to 3.14 Å, where Sr had 6 S at 3.01 Å, and lies 0.6 Å off the site, and 2 S atoms have moved 1.1 Å towards the defect's site, and two S have formed a bond of 2.14 Å.", "At a charge of 0 the defect can capture an electron from the conduction-band bottom, which frees 2.94 eV. The atoms then move, by 2.4 amu^½ Å in mass-weighted distance, and give 0.48 eV to phonons, so the emission peaks at 2.45 eV. Of that relaxation, 0.23 eV is the correction for the cell's size, mostly for the ions' polarisation beyond it. The motion and its forces are only those within the cell. By the forces that set off that motion, the phonons' mean energy is 24 meV, and so the Huang–Rhys factor is 20. That makes the band 0.25 eV wide at half its height in the cold, and 0.39 eV at 300 K. The two states' parabolas cross 3.1 eV up, which is the classical barrier to capture without light. Any error in HSE06's gap passes into these energies. Stiff modes rule the phonons' mean energy, so the Huang–Rhys factor is a lower bound. In our tests in GaN, this method's emission peaks were 0.15 to 0.9 eV too low.", "With the Fermi level less than 1.76 eV below the conduction-band bottom its energy is below zero, so it would form until it had pushed the Fermi level back.", "Only the nearest neighbours are listed, so longer bonds may be left out. HSE06 often makes so wide a gap too narrow, by a few tenths of an eV or, in the widest, by over 2 eV, so levels may lie further from one edge or both than is given, and one just inside the true gap may be missed. The edges' error also passes into the formation energies of charged states, and of those with a shallow or localised carrier."]}, "run_times": {"this_property": ["Our DFT code, r²SCAN single point, 2 runs (2 atoms): 4 s (9×9×9 k-mesh) and 6 s (6×6×6 k-mesh) on 4 vCPUs (AMD EPYC).", "Our DFT code, r²SCAN single point with band energies, 3 runs (2 atoms): from 4 s (6×6×6 k-mesh, bands at 46 k-points) to 4 s (7×7×7 k-mesh, bands at 4 k-points) on 4 vCPUs (AMD EPYC), summing to 12 s.", "Our DFT code, HSE06 single point (2 atoms, 6×6×6 k-mesh): 4 s on 16 vCPUs (AMD EPYC).", "Our DFT code, r²SCAN DFPT Γ-point phonons, permittivity and Born charges with their ground state (2 atoms, 6×6×6 k-mesh, further k-points of its own for the field's response): 7 s on 4 vCPUs (AMD EPYC).", "pydefect, finite-size charge corrections, 12 runs: 2 to 4 s each on 4 vCPUs (AMD EPYC), summing to 33 s.", "Its runs, timed or not, include those on the perfect crystal, and any on an element, but not those behind its hull of competing phases."]}}